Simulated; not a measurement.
{"formula": "AgMo(SO4)2", "space_group": "C2/m", "property": "band gap", "method": {"name": "HSE06, without phonons or spin–orbit coupling", "program": "dft", "known_error": "In our one test on a magnet of a 4d or 5d metal HSE06's gap was about 2 eV wider than the measured one, and in 44 magnetic insulators of 3d metals it missed by 0.7 eV on average."}, "notes": ["Whether the gap is direct is judged in the zone of the magnetic cell, which is twice as large as the crystal's primitive cell and folds its bands.", "Excitations within a partly filled d shell can absorb light far below this gap.", "An atomic sphere holds only a third to three quarters of a 4d or 5d ion's spin.", "The remaining notes are on the crystal's structure and ground state.", "The gap in r²SCAN+U may be too narrow, but a U on Mo or W can also open a gap in a crystal that is really a metal.", "r²SCAN+U can choose the wrong magnetic order, or give one to a crystal that really has none."], "caution": "Some of these results are doubtful; see the notes after them.", "values": {"band_gap_eV": 3.91, "gap_type": "indirect, but nearly direct", "least_direct_gap_eV": 3.93, "sizes_of_the_largest_moments_within_atomic_spheres_μB": {"Mo": 1.77}}, "structure": {"cell": {"a": 8.206, "b": 5.316, "c": 7.377, "beta": 90.01}, "sites": [["Ag", "2a", 0, 0, 0], ["Mo", "2c", 0, 0, 0.5], ["S", "4i", 0.3586, 0, 0.7225], ["O", "4i", 0.2503, 0, 0.5619], ["O", "4i", 0.276, 0, 0.8949], ["O", "8j", 0.0336, 0.2726, 0.2916]], "relaxed_in": "r²SCAN+U (U = 2.7 eV on Mo)", "starting_structure": "a calculated one from the Alexandria database"}, "ground_state": {"method": "r²SCAN+U", "program": "dft", "energy_above_hull_meV_per_atom": 0, "band_gap_eV": 3.97, "magnetic_order": "antiferromagnetic"}, "notes_on_the_results": {"notes": ["HSE06 can hold up moments and open a false gap in a compound of a 4d or 5d metal that is really a metal, as many ruthenates and molybdates are.", "The remaining notes are on the crystal's structure and ground state.", "The crystal's relaxation began in space group P-3m1 with 12 atoms in the primitive cell, and didn't keep that symmetry."]}, "run_times": {"this_property": ["HSE06 single point with band energies (24 atoms, 16 k-points, bands at 5 k-points, spin-polarised): 69 s on 16 vCPUs (Intel Xeon).", "PBEsol+U single point (24 atoms, 8 k-points, spin-polarised): 21 s on 4 vCPUs (Intel Xeon).", "PBEsol+U single point (24 atoms, 8 k-points, spin-polarised): 11 s on 16 vCPUs (Intel Xeon).", "HSE06 single point (24 atoms, 16 k-points, spin-polarised): 6.6 min on 16 vCPUs (Intel Xeon).", "PBEsol+U search for the lowest filling of the orbitals (24 atoms, 8 k-points, spin-polarised, light settings): 9 s on 4 vCPUs (Intel Xeon).", "Together these used 2.1 vCPU-hours."]}}